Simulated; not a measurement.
{"material": "amorphous SiO₂/largely crystalline HfO₂ with an oxide layer of 50% Ba and 50% Sr", "family": "dipole layers between amorphous silica and largely crystalline hafnia", "design": {"dopant": "Ba", "codopant": "Sr", "share": 50}, "added_cations_1e14_per_cm2": {"Ba": 3.63, "Sr": 3.63}, "method": "Learned potentials made this structure. NEP89 quenched the two films, and PET-MAD relaxed them, and then, with every mass set to 25 u, melted the middle of the stack at 5000 K, held it at 3200 K for 4.5 ps, cooled it to 1400 K in 9 ps and then to 100 K, and relaxed it. r²SCAN at 500 eV (PAW, Γ point, dipole correction) then relaxed it for up to 12 steps, towards 0.12 eV/Å. Atoms tagged 0 stayed where the potentials put them, and those tagged 2 moved as one body. The undoped stacks' and crystalline oxides' values were calculated beforehand in the DFT code, with the same PAW files. A threshold shift is the vacuum step of a blank, which is the same stack with a layer of HfO₂, less this stack's.", "check_against_measurements": "This method missed its check: for six elements, differences between mean shifts were 0.32 V off, where 0.25 was allowed and predicting no change gives 0.44. That supports a large change's direction, and not its size. The other quantities are unchecked. No measured shift was compared for Ba. Measured with Sr alone, in other stacks: the most negative of five caps of unknown dose (Kirsch et al., Applied Physics Letters, 2008), whose shifts were 0.25 to 0.6 V in size (Sivasubramani et al., VLSI Symposium 2007).", "limits": "There is no silicon channel, gate metal or fixed charge, and the layer was put at the interface by hand. The potentials have no explicit long-range electrostatics. PET-MAD's energies favour large dipoles more than r²SCAN's do, so it probably exaggerates differences between layers. The slab's free faces can set its gap. The melt's height is fixed by an assumed volume for each oxide, which the added thickness mostly repeats.", "note": "This is one small glass. Its step scatters from glass to glass by 0.6 to 1.2 V, depending on the layer, so only the mean of many is a prediction. A state's shares are as the DFT code divides it among the atoms, and another division would give other shares.", "zero_of_the_shifts": "The blank only adds HfO₂ to HfO₂, which should shift nothing, yet its vacuum step lies 0.26 ± 0.05 V from that of the stack with no layer, for an unknown cause. So the zero of these shifts is unsure by about that much, and those from the blank were mostly more negative than the measured ones.", "threshold_shift_of_all_cells_V": {"mean": -1.174, "standard_error": 0.09, "cells": 127, "mean_from_the_stack_with_no_layer": -0.912}, "r2SCAN": {"vacuum_step_hafnia_less_silica_eV": 0.203, "slab_gap_eV": 3.914, "highest_filled_state_shares": {"Si": 0.0, "O": 0.95, "Hf": 0.04, "Sr": 0.0, "Ba": 0.0}, "lowest_empty_state_shares": {"Si": 0.19, "O": 0.67, "Hf": 0.02, "Sr": 0.05, "Ba": 0.07}, "threshold_shift_V": -2.12, "largest_force_left_eV_per_angstrom": 0.117, "dopants": {"Ba": {"effective_coordination_number": 5.48, "oxygen_bond_angstrom": 2.704, "share_of_its_oxygens_on_Si": 0.35, "share_of_its_oxygens_on_Hf": 0.65}, "Sr": {"effective_coordination_number": 5.83, "oxygen_bond_angstrom": 2.548, "share_of_its_oxygens_on_Si": 0.71, "share_of_its_oxygens_on_Hf": 0.29}}, "Si_O_Si_bridges": 43, "oxygens_on_one_Si": 9, "O_O_bonds": 0}, "structure_from_the_learned_potentials": {"cell_angstrom": [10.5, 10.5, 29.0], "elements": "Si Si O O Si O Si O O O O O Si O O O Si O O O O Si O O Si O O O O O Si O O O O O O Si O O Si O O O Si O O O O O O Si O Si O O O Si O Si Si O Si Si Si Si Si O Si O Si O O O O Hf O Hf O O Hf O O Hf Hf Hf O Hf Hf O Hf O O O O O O O O Hf Hf O O O Hf Hf O Hf O O O O O Hf O O Hf Hf O O O Hf O O O O O Hf O O O Hf Hf O O O O Hf Hf Hf O O O O O O Sr Ba Sr O Sr Sr O O Ba O O O Ba Ba", "tags": "1110110010101001010011110011100110001110111001110010000001111010000001102221222211111211211112222121222122122211211222111121112111222122112121211111111111111111", "positions_angstrom": [[9.344, 6.618, 11.522], [3.144, 1.734, 13.244], [9.521, 7.358, 9.996], [8.092, 8.083, 7.598], [0.277, 3.064, 8.908], [8.64, 7.57, 12.65], [3.524, 4.917, 7.623], [3.116, 3.634, 6.678], [3.284, 10.027, 10.684], [4.098, 6.416, 5.131], [3.341, 2.012, 11.591], [0.769, 2.7, 5.702], [2.734, 9.455, 12.092], [2.774, 8.664, 6.101], [2.64, 6.227, 7.264], [7.556, 0.926, 9.651], [5.498, 5.743, 5.763], [10.027, 2.062, 10.019], [1.29, 6.825, 5.175], [4.812, 10.078, 5.695], [3.608, 7.725, 9.349], [4.642, 5.046, 10.458], [4.518, 1.871, 14.076], [5.755, 0.989, 11.522], [6.309, 0.128, 5.889], [5.06, 5.32, 7.27], [6.06, 7.138, 12.652], [3.926, 6.033, 11.525], [3.556, 4.727, 9.26], [6.863, 2.955, 7.332], [2.055, 2.389, 6.658], [5.206, 1.99, 9.242], [3.949, 8.53, 12.776], [10.346, 6.828, 7.516], [1.585, 2.335, 8.216], [8.13, 5.674, 8.61], [8.379, 1.92, 12.082], [6.501, 10.367, 10.594], [5.128, 3.686, 11.212], [6.619, 6.899, 5.707], [8.502, 2.102, 10.536], [0.563, 4.453, 9.574], [8.321, 5.364, 11.256], [3.594, 10.123, 8.13], [2.75, 7.057, 5.87], [7.646, 3.336, 9.836], [6.04, 5.606, 9.92], [5.592, 9.534, 9.617], [6.418, 1.572, 5.13], [9.166, 7.465, 5.275], [7.359, 9.362, 11.46], [3.431, 10.082, 6.524], [10.021, 4.987, 5.765], [7.791, 7.989, 5.99], [2.642, 0.963, 6.16], [6.151, 4.342, 5.156], [6.517, 0.387, 7.474], [4.434, 6.955, 12.812], [1.461, 8.531, 11.969], [3.973, 9.232, 9.426], [4.771, 2.146, 10.856], [9.66, 3.036, 7.685], [7.516, 4.97, 9.907], [9.029, 7.041, 8.437], [10.364, 6.546, 5.905], [6.956, 3.012, 5.699], [6.589, 1.735, 8.36], [8.534, 3.008, 5.303], [9.867, 3.431, 6.11], [6.987, 9.221, 14.028], [7.189, 8.331, 12.733], [7.341, 9.453, 5.437], [6.115, 7.381, 23.864], [8.507, 9.13, 21.857], [3.307, 0.38, 23.811], [5.773, 3.96, 18.683], [5.786, 2.131, 22.053], [9.924, 0.377, 22.342], [6.114, 0.381, 23.864], [3.258, 9.132, 21.854], [0.825, 7.547, 17.463], [1.973, 2.674, 17.83], [6.159, 0.145, 16.412], [3.103, 2.173, 19.62], [0.569, 3.894, 18.551], [7.259, 9.13, 23.441], [1.997, 8.63, 16.338], [8.473, 2.009, 19.723], [4.673, 7.381, 22.337], [1.942, 3.947, 20.036], [3.168, 9.303, 19.761], [8.71, 2.776, 15.084], [6.732, 5.879, 18.925], [5.786, 5.63, 22.052], [3.257, 2.132, 21.855], [0.865, 0.377, 23.867], [3.257, 5.634, 21.855], [5.598, 7.372, 16.416], [8.555, 3.882, 23.816], [8.464, 5.475, 19.76], [2.011, 5.628, 23.442], [6.114, 3.882, 23.866], [0.536, 9.129, 22.054], [4.453, 9.284, 18.19], [7.26, 5.63, 23.442], [2.01, 2.128, 23.442], [1.472, 5.613, 18.053], [7.26, 2.13, 23.442], [0.865, 3.879, 23.87], [3.306, 3.88, 23.81], [7.327, 0.315, 19.642], [4.394, 7.372, 20.196], [8.507, 2.132, 21.858], [5.486, 7.374, 18.324], [6.377, 4.205, 16.671], [3.307, 7.381, 23.813], [9.923, 7.378, 22.342], [4.674, 3.882, 22.338], [4.486, 0.465, 20.22], [9.795, 3.867, 20.222], [4.441, 3.872, 20.232], [2.933, 5.772, 19.68], [0.535, 5.628, 22.055], [4.6, 2.199, 18.215], [1.999, 7.682, 19.338], [9.409, 7.285, 20.161], [0.534, 2.129, 22.057], [5.808, 0.48, 18.28], [4.258, 5.507, 18.204], [2.074, 0.386, 19.297], [0.867, 7.378, 23.867], [2.012, 9.127, 23.441], [9.923, 3.878, 22.343], [7.283, 3.738, 20.032], [8.556, 7.381, 23.817], [8.556, 0.379, 23.815], [9.922, 8.97, 17.979], [8.724, 9.19, 19.639], [4.674, 0.382, 22.339], [8.217, 3.443, 16.812], [5.785, 9.131, 22.051], [9.755, 0.412, 20.226], [8.507, 5.633, 21.857], [9.212, 4.939, 17.882], [10.366, 6.864, 15.904], [0.183, 6.043, 12.157], [1.284, 7.326, 14.054], [3.896, 4.147, 15.644], [6.867, 1.218, 14.138], [2.606, 0.147, 13.226], [1.65, 6.602, 10.04], [4.404, 9.16, 15.483], [7.142, 2.236, 18.074], [9.677, 2.355, 18.021], [8.024, 7.992, 16.089], [2.024, 2.694, 13.888], [3.741, 6.329, 14.105], [7.145, 8.51, 18.586], [0.854, 0.585, 16.988], [10.29, 3.479, 13.043]]}, "structure_after_r2SCAN": {"cell_angstrom": [10.5, 10.5, 29.0], "elements": "Si Si O O Si O Si O O O O O Si O O O Si O O O O Si O O Si O O O O O Si O O O O O O Si O O Si O O O Si O O O O O O Si O Si O O O Si O Si Si O Si Si Si Si Si O Si O Si O O O O Hf O Hf O O Hf O O Hf Hf Hf O Hf Hf O Hf O O O O O O O O Hf Hf O O O Hf Hf O Hf O O O O O Hf O O Hf Hf O O O Hf O O O O O Hf O O O Hf Hf O O O O Hf Hf Hf O O O O O O Sr Ba Sr O Sr Sr O O Ba O O O Ba Ba", "tags": "1110110010101001010011110011100110001110111001110010000001111010000001102221222211111211211112222121222122122211211222111121112111222122112121211111111111111111", "positions_angstrom": [[9.408, 6.604, 11.503], [3.242, 1.642, 13.247], [9.547, 7.36, 9.976], [8.092, 8.083, 7.598], [0.292, 3.092, 8.887], [8.713, 7.579, 12.61], [3.524, 4.917, 7.623], [3.116, 3.634, 6.678], [3.389, 9.995, 10.682], [4.098, 6.416, 5.131], [3.387, 1.962, 11.591], [0.769, 2.7, 5.702], [2.776, 9.407, 12.057], [2.774, 8.664, 6.101], [2.64, 6.227, 7.264], [7.6, 0.95, 9.584], [5.498, 5.743, 5.763], [10.064, 2.107, 10.012], [1.29, 6.825, 5.175], [4.812, 10.078, 5.695], [3.675, 7.712, 9.301], [4.65, 4.996, 10.438], [4.646, 1.689, 14.027], [5.83, 0.947, 11.468], [6.309, 0.128, 5.889], [5.06, 5.32, 7.27], [6.139, 7.192, 12.392], [3.936, 6.007, 11.475], [3.56, 4.686, 9.245], [6.863, 2.955, 7.332], [2.055, 2.389, 6.658], [5.21, 1.976, 9.231], [3.929, 8.43, 12.77], [10.346, 6.828, 7.516], [1.585, 2.335, 8.216], [8.13, 5.674, 8.61], [8.423, 1.91, 12.029], [6.584, 10.355, 10.516], [5.144, 3.648, 11.206], [6.619, 6.899, 5.707], [8.526, 2.117, 10.497], [0.598, 4.492, 9.515], [8.358, 5.368, 11.24], [3.594, 10.123, 8.13], [2.75, 7.057, 5.87], [7.658, 3.343, 9.816], [6.042, 5.564, 9.904], [5.65, 9.528, 9.556], [6.418, 1.572, 5.13], [9.166, 7.465, 5.275], [7.532, 9.334, 11.254], [3.431, 10.082, 6.524], [10.021, 4.987, 5.765], [7.791, 7.989, 5.99], [2.642, 0.963, 6.16], [6.151, 4.342, 5.156], [6.517, 0.387, 7.474], [4.564, 6.91, 12.727], [1.496, 8.507, 11.866], [4.037, 9.218, 9.4], [4.811, 2.098, 10.855], [9.66, 3.036, 7.685], [7.531, 4.973, 9.911], [9.029, 7.041, 8.437], [10.364, 6.546, 5.905], [6.956, 3.012, 5.699], [6.589, 1.735, 8.36], [8.534, 3.008, 5.303], [9.867, 3.431, 6.11], [6.993, 9.315, 13.781], [7.274, 8.362, 12.562], [7.341, 9.453, 5.437], [6.706, 7.391, 23.539], [9.099, 9.14, 21.532], [3.899, 0.39, 23.486], [6.359, 3.97, 18.403], [6.377, 2.14, 21.728], [10.516, 0.386, 22.017], [6.706, 0.391, 23.539], [3.849, 9.141, 21.53], [1.264, 7.577, 17.266], [2.561, 2.716, 17.477], [6.727, 0.13, 16.188], [3.668, 2.18, 19.305], [1.138, 3.903, 18.225], [7.85, 9.14, 23.116], [2.445, 8.578, 16.101], [9.071, 2.023, 19.417], [5.264, 7.39, 22.012], [2.509, 3.949, 19.709], [3.712, 9.301, 19.445], [9.166, 2.725, 14.802], [7.313, 5.888, 18.606], [6.377, 5.64, 21.727], [3.848, 2.141, 21.53], [1.457, 0.387, 23.542], [3.848, 5.643, 21.53], [6.194, 7.409, 16.111], [9.147, 3.891, 23.491], [9.045, 5.482, 19.439], [2.602, 5.637, 23.117], [6.706, 3.891, 23.541], [1.127, 9.139, 21.729], [4.991, 9.271, 17.878], [7.851, 5.639, 23.118], [2.602, 2.138, 23.117], [2.026, 5.63, 17.723], [7.851, 2.139, 23.118], [1.456, 3.888, 23.545], [3.897, 3.89, 23.485], [7.895, 0.341, 19.4], [4.952, 7.383, 19.867], [9.098, 2.141, 21.533], [6.067, 7.373, 18.016], [6.89, 4.134, 16.365], [3.898, 7.39, 23.488], [10.514, 7.388, 22.018], [5.265, 3.891, 22.013], [5.054, 0.461, 19.894], [10.381, 3.875, 19.899], [5.011, 3.876, 19.915], [3.492, 5.785, 19.376], [1.126, 5.638, 21.73], [5.164, 2.202, 17.912], [2.52, 7.685, 19.083], [10.003, 7.297, 19.791], [1.126, 2.138, 21.732], [6.372, 0.482, 18.06], [4.822, 5.516, 17.907], [2.654, 0.405, 18.946], [1.458, 7.388, 23.542], [2.603, 9.137, 23.116], [10.514, 3.888, 22.018], [7.87, 3.756, 19.729], [9.147, 7.39, 23.492], [9.148, 0.389, 23.49], [10.446, 9.101, 17.682], [9.28, 9.224, 19.353], [5.266, 0.392, 22.014], [8.752, 3.443, 16.522], [6.376, 9.141, 21.726], [10.338, 0.432, 19.907], [9.098, 5.642, 21.532], [9.777, 4.926, 17.573], [10.707, 6.945, 15.746], [0.263, 6.02, 12.08], [1.632, 7.174, 13.943], [4.236, 4.064, 15.62], [7.077, 1.328, 14.076], [2.633, 0.09, 13.185], [1.677, 6.651, 9.989], [4.835, 9.161, 15.315], [7.708, 2.224, 17.804], [10.251, 2.359, 17.685], [8.507, 8.349, 15.78], [2.169, 2.613, 13.931], [4.055, 6.202, 14.048], [7.681, 8.564, 18.305], [1.419, 0.624, 16.603], [10.572, 3.378, 12.751]]}, "run_times": ["melt and quench of 2 cells with the learned potential PET-MAD, 64 runs (160 atoms): 2,020 to 5,320 s each on 4 vCPUs (AMD EPYC, Intel Xeon).", "r²SCAN relaxation, 127 runs (160 atoms): 115 to 1,219 s each on 16 vCPUs (AMD EPYC, Intel Xeon).", "HSE06 single point, 4 runs (160 atoms): 393 to 486 s each on 16 vCPUs (AMD EPYC)."]}